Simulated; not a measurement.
{"series": "A free film of ZrO2 with faces that come from the fluorite cube's {111}, 5 layers of cations thick, at its crystal's own lattice, with 3 × (NH3 taken up) on each face of the cell", "what_changes": "the phase and its face", "about": "These values are gathered from the members' own records, and the series may have further members that aren't given here. A pair of members is compared in the methods that have both. The methods disagree on it if two put it in opposite orders, each by more than any stated margin, and it's otherwise too close to tell if one is within that margin. Signs are counted likewise. A percentage is null where the mean size is within the margin. Agreement between methods doesn't show that they're right.", "quantities": [{"quantity": "the mean surface energy of its two faces, against free NH3 at 0 K, in J/m²", "methods_and_checks": ["Single points, in VASP unless another code is named, on r²SCAN+rVV10 structures that the learned potential PET-MAD searched, at 0 K with static nuclei. One-shot HSE06 is HSE06's energy and levels on r²SCAN+rVV10's orbitals, without self-consistency. r²SCAN+rVV10's adsorption energies of water, with no vibrations, against 10 heats measured on oxides' powders: 39% off on average (our mark is 25%), and 10 are too large in size; the changes between them are 59% off (mark 50%), and 26 of 33 go the right way. This missed our marks. r²SCAN+rVV10's adsorption energies of water and ammonia, with no vibrations, against 6 from thermal desorption off single faces of TiO2 and MgO: 24% off on average (our mark is 25%), and 5 are too large in size; the changes between them are 40% off (mark 50%), and 6 of 6 go the right way. This met our marks. r²SCAN+rVV10's surface energies with water, against 7 measured on powders: 62% off on average (our mark is 25%), and 0 are too large in size; the changes between them are 92% off (mark 50%), and 13 of 17 go the right way. This missed our marks. A search with twice the effort, from another seed, found a lower form, by over 0.02 J/m², in 3 of 34 films with an ending or moved ions that keep their phase. The largest gain was 0.09 J/m², or 8% of their mean surface energy. The records give the forms so found, but a film with no such start may have missed as much."], "members": [{"member": "monoclinic (P2₁/c), (-111)", "r²SCAN+rVV10": 0.276, "r²SCAN": 0.237, "PBEsol": 0.173, "LDA": -0.001, "one-shot HSE06": 0.285}, {"member": "monoclinic (P2₁/c), (111)", "r²SCAN+rVV10": 0.46, "r²SCAN": 0.402, "PBEsol": 0.315, "LDA": 0.185, "one-shot HSE06": 0.454}, {"member": "polar orthorhombic (Pca2₁), (111)", "note": "Its faces have over 11 μC/cm² of uncancelled charge. The first empty level of the film lies so near the vacuum's that it may be a state of the vacuum."}, {"member": "tetragonal (P4₂/nmc), (101)", "r²SCAN+rVV10": 0.443, "r²SCAN": 0.381, "PBEsol": 0.27, "LDA": 0.119, "one-shot HSE06": 0.416}], "agreement": {"margin": 0.02, "all methods": {"on_each_member's_sign": {"agree": 2, "disagree": 0, "too_close_to_tell": 1}, "on_each_pair's_order": {"agree": 2, "disagree": 0, "too_close_to_tell": 1}}, "r²SCAN against r²SCAN+rVV10": {"on_each_member's_sign": {"agree": 3, "disagree": 0}, "on_each_pair's_order": {"agree": 2, "disagree": 0, "too_close_to_tell": 1}, "mean_difference": -0.053, "mean_absolute_difference_as_percent_of_the_mean_size": 13.5, "mean_absolute_difference_in_changes_between_members_as_percent_of_their_mean_size": 12.5}, "PBEsol against r²SCAN+rVV10": {"on_each_member's_sign": {"agree": 3, "disagree": 0}, "on_each_pair's_order": {"agree": 2, "disagree": 0, "too_close_to_tell": 1}, "mean_difference": -0.14, "mean_absolute_difference_as_percent_of_the_mean_size": 35.7, "mean_absolute_difference_in_changes_between_members_as_percent_of_their_mean_size": 38.0}, "LDA against r²SCAN+rVV10": {"on_each_member's_sign": {"agree": 2, "disagree": 0, "too_close_to_tell": 1}, "on_each_pair's_order": {"agree": 2, "disagree": 0, "too_close_to_tell": 1}, "mean_difference": -0.292, "mean_absolute_difference_as_percent_of_the_mean_size": 74.3, "mean_absolute_difference_in_changes_between_members_as_percent_of_their_mean_size": 26.6}, "one-shot HSE06 against r²SCAN+rVV10": {"on_each_member's_sign": {"agree": 3, "disagree": 0}, "on_each_pair's_order": {"agree": 2, "disagree": 0, "too_close_to_tell": 1}, "mean_difference": -0.008, "mean_absolute_difference_as_percent_of_the_mean_size": 3.6, "mean_absolute_difference_in_changes_between_members_as_percent_of_their_mean_size": 19.6}}}, {"quantity": "the film's energy over the compound's usual crystal, against free NH3 at 0 K, in meV per cation", "methods_and_checks": ["Single points, in VASP unless another code is named, on r²SCAN+rVV10 structures that the learned potential PET-MAD searched, at 0 K with static nuclei. One-shot HSE06 is HSE06's energy and levels on r²SCAN+rVV10's orbitals, without self-consistency. r²SCAN+rVV10's adsorption energies of water, with no vibrations, against 10 heats measured on oxides' powders: 39% off on average (our mark is 25%), and 10 are too large in size; the changes between them are 59% off (mark 50%), and 26 of 33 go the right way. This missed our marks. r²SCAN+rVV10's adsorption energies of water and ammonia, with no vibrations, against 6 from thermal desorption off single faces of TiO2 and MgO: 24% off on average (our mark is 25%), and 5 are too large in size; the changes between them are 40% off (mark 50%), and 6 of 6 go the right way. This met our marks. r²SCAN+rVV10's surface energies with water, against 7 measured on powders: 62% off on average (our mark is 25%), and 0 are too large in size; the changes between them are 92% off (mark 50%), and 13 of 17 go the right way. This missed our marks. A search with twice the effort, from another seed, found a lower form, by over 0.02 J/m², in 3 of 34 films with an ending or moved ions that keep their phase. The largest gain was 0.09 J/m², or 8% of their mean surface energy. The records give the forms so found, but a film with no such start may have missed as much."], "members": [{"member": "monoclinic (P2₁/c), (-111)", "r²SCAN+rVV10": 76.6, "r²SCAN": 65.8, "PBEsol": 48.0, "LDA": -0.1, "one-shot HSE06": 78.8}, {"member": "monoclinic (P2₁/c), (111)", "r²SCAN+rVV10": 141.9, "r²SCAN": 124.0, "PBEsol": 97.1, "LDA": 57.0, "one-shot HSE06": 140.1}, {"member": "polar orthorhombic (Pca2₁), (111)", "note": "Its faces have over 11 μC/cm² of uncancelled charge. The first empty level of the film lies so near the vacuum's that it may be a state of the vacuum.", "r²SCAN+rVV10": 172.5, "r²SCAN": 172.9, "PBEsol": 143.7, "LDA": 82.7, "one-shot HSE06": 201.1}, {"member": "tetragonal (P4₂/nmc), (101)", "r²SCAN+rVV10": 186.6, "r²SCAN": 187.8, "PBEsol": 155.2, "LDA": 88.5, "one-shot HSE06": 214.7}], "agreement": {"margin": 3.0, "all methods": {"on_each_member's_sign": {"agree": 3, "disagree": 0, "too_close_to_tell": 1}, "on_each_pair's_order": {"agree": 6, "disagree": 0}}, "r²SCAN against r²SCAN+rVV10": {"on_each_member's_sign": {"agree": 4, "disagree": 0}, "on_each_pair's_order": {"agree": 6, "disagree": 0}, "mean_difference": -6.77, "mean_absolute_difference_as_percent_of_the_mean_size": 5.2, "mean_absolute_difference_in_changes_between_members_as_percent_of_their_mean_size": 19.0}, "PBEsol against r²SCAN+rVV10": {"on_each_member's_sign": {"agree": 4, "disagree": 0}, "on_each_pair's_order": {"agree": 6, "disagree": 0}, "mean_difference": -33.4, "mean_absolute_difference_as_percent_of_the_mean_size": 23.1, "mean_absolute_difference_in_changes_between_members_as_percent_of_their_mean_size": 14.2}, "LDA against r²SCAN+rVV10": {"on_each_member's_sign": {"agree": 3, "disagree": 0, "too_close_to_tell": 1}, "on_each_pair's_order": {"agree": 6, "disagree": 0}, "mean_difference": -87.4, "mean_absolute_difference_as_percent_of_the_mean_size": 60.5, "mean_absolute_difference_in_changes_between_members_as_percent_of_their_mean_size": 19.2}, "one-shot HSE06 against r²SCAN+rVV10": {"on_each_member's_sign": {"agree": 4, "disagree": 0}, "on_each_pair's_order": {"agree": 6, "disagree": 0}, "mean_difference": 14.3, "mean_absolute_difference_as_percent_of_the_mean_size": 10.5, "mean_absolute_difference_in_changes_between_members_as_percent_of_their_mean_size": 32.5}}}, {"quantity": "the film's gap, in eV", "methods_and_checks": ["Single points, in VASP unless another code is named, on r²SCAN+rVV10 structures that the learned potential PET-MAD searched, at 0 K with static nuclei. One-shot HSE06 is HSE06's energy and levels on r²SCAN+rVV10's orbitals, without self-consistency. The crystals' ionisation energies in HSE06, one-shot or self-consistent, against 9 from photoemission on oxides and GaN: 7% off on average (our mark is 10%), and 3 are too large in size; the changes between them are 71% off (mark 50%), and 24 of 27 go the right way. This missed our marks. A search with twice the effort, from another seed, found a lower form, by over 0.02 J/m², in 3 of 34 films with an ending or moved ions that keep their phase. The largest gain was 0.09 J/m², or 8% of their mean surface energy. The records give the forms so found, but a film with no such start may have missed as much. With hydrogen on the faces, the levels depend on which of several nearly tied arrangements is lowest. In 33 of our first 94 watered films with several forms, those within 0.1 eV of each other differed by over 0.5 eV in the vacuum's step, and by up to 1.9 eV, or 30% of an ionisation energy. One-shot gaps are wider than self-consistent ones by 10% in TiO2, 32% in CeO2, and within 5% of them in our other compounds that had both."], "members": [{"member": "monoclinic (P2₁/c), (-111)", "r²SCAN+rVV10": 3.8, "one-shot HSE06": 4.47}, {"member": "monoclinic (P2₁/c), (111)", "r²SCAN+rVV10": 3.89, "one-shot HSE06": 4.57}, {"member": "polar orthorhombic (Pca2₁), (111)", "note": "Its faces have over 11 μC/cm² of uncancelled charge. The first empty level of the film lies so near the vacuum's that it may be a state of the vacuum.", "r²SCAN+rVV10": 2.54, "one-shot HSE06": 3.21}, {"member": "tetragonal (P4₂/nmc), (101)", "r²SCAN+rVV10": 3.83, "one-shot HSE06": 4.49}], "agreement": {"margin": 0.05, "one-shot HSE06 against r²SCAN+rVV10": {"on_each_member's_sign": {"agree": 4, "disagree": 0}, "on_each_pair's_order": {"agree": 5, "disagree": 0, "too_close_to_tell": 1}, "mean_difference": 0.67, "mean_absolute_difference_as_percent_of_the_mean_size": 19.1, "mean_absolute_difference_in_changes_between_members_as_percent_of_their_mean_size": 1.5}}}, {"quantity": "the crystal's ionisation energy through the film's faces, as their mean, in eV", "methods_and_checks": ["Single points, in VASP unless another code is named, on r²SCAN+rVV10 structures that the learned potential PET-MAD searched, at 0 K with static nuclei. One-shot HSE06 is HSE06's energy and levels on r²SCAN+rVV10's orbitals, without self-consistency. The crystals' ionisation energies in HSE06, one-shot or self-consistent, against 9 from photoemission on oxides and GaN: 7% off on average (our mark is 10%), and 3 are too large in size; the changes between them are 71% off (mark 50%), and 24 of 27 go the right way. This missed our marks. A search with twice the effort, from another seed, found a lower form, by over 0.02 J/m², in 3 of 34 films with an ending or moved ions that keep their phase. The largest gain was 0.09 J/m², or 8% of their mean surface energy. The records give the forms so found, but a film with no such start may have missed as much. With hydrogen on the faces, the levels depend on which of several nearly tied arrangements is lowest. In 33 of our first 94 watered films with several forms, those within 0.1 eV of each other differed by over 0.5 eV in the vacuum's step, and by up to 1.9 eV, or 30% of an ionisation energy. One-shot gaps are wider than self-consistent ones by 10% in TiO2, 32% in CeO2, and within 5% of them in our other compounds that had both."], "members": [{"member": "monoclinic (P2₁/c), (-111)", "r²SCAN+rVV10": 4.62, "one-shot HSE06": 5.35}, {"member": "monoclinic (P2₁/c), (111)", "r²SCAN+rVV10": 4.52, "one-shot HSE06": 5.25}, {"member": "polar orthorhombic (Pca2₁), (111)", "note": "Its faces have over 11 μC/cm² of uncancelled charge. The first empty level of the film lies so near the vacuum's that it may be a state of the vacuum."}, {"member": "tetragonal (P4₂/nmc), (101)", "r²SCAN+rVV10": 5.15, "one-shot HSE06": 5.86}], "agreement": {"margin": 0.05, "one-shot HSE06 against r²SCAN+rVV10": {"on_each_member's_sign": {"agree": 3, "disagree": 0}, "on_each_pair's_order": {"agree": 3, "disagree": 0}, "mean_difference": 0.723, "mean_absolute_difference_as_percent_of_the_mean_size": 15.2, "mean_absolute_difference_in_changes_between_members_as_percent_of_their_mean_size": 3.2}}}, {"quantity": "the energy of the change from the bare film, against free NH3 at 0 K, in eV for each (NH3 taken up)", "methods_and_checks": ["Single points, in VASP unless another code is named, on r²SCAN+rVV10 structures that the learned potential PET-MAD searched, at 0 K with static nuclei. One-shot HSE06 is HSE06's energy and levels on r²SCAN+rVV10's orbitals, without self-consistency. r²SCAN+rVV10's adsorption energies of water, with no vibrations, against 10 heats measured on oxides' powders: 39% off on average (our mark is 25%), and 10 are too large in size; the changes between them are 59% off (mark 50%), and 26 of 33 go the right way. This missed our marks. r²SCAN+rVV10's adsorption energies of water and ammonia, with no vibrations, against 6 from thermal desorption off single faces of TiO2 and MgO: 24% off on average (our mark is 25%), and 5 are too large in size; the changes between them are 40% off (mark 50%), and 6 of 6 go the right way. This met our marks. r²SCAN+rVV10's surface energies with water, against 7 measured on powders: 62% off on average (our mark is 25%), and 0 are too large in size; the changes between them are 92% off (mark 50%), and 13 of 17 go the right way. This missed our marks. A search with twice the effort, from another seed, found a lower form, by over 0.02 J/m², in 3 of 34 films with an ending or moved ions that keep their phase. The largest gain was 0.09 J/m², or 8% of their mean surface energy. The records give the forms so found, but a film with no such start may have missed as much."], "members": [{"member": "monoclinic (P2₁/c), (-111)", "r²SCAN+rVV10": -1.003, "r²SCAN": -0.833, "PBEsol": -0.839, "LDA": -1.195, "one-shot HSE06": -0.701}, {"member": "monoclinic (P2₁/c), (111)", "r²SCAN+rVV10": -1.135, "r²SCAN": -0.965, "PBEsol": -0.995, "LDA": -1.372, "one-shot HSE06": -0.81}, {"member": "polar orthorhombic (Pca2₁), (111)", "note": "Its faces have over 11 μC/cm² of uncancelled charge. The first empty level of the film lies so near the vacuum's that it may be a state of the vacuum.", "r²SCAN+rVV10": -1.054, "r²SCAN": -0.874, "PBEsol": -0.925, "LDA": -1.318, "one-shot HSE06": -0.723}, {"member": "tetragonal (P4₂/nmc), (101)", "r²SCAN+rVV10": -0.963, "r²SCAN": -0.812, "PBEsol": -0.872, "LDA": -1.222, "one-shot HSE06": -0.704}], "agreement": {"margin": 0.03, "all methods": {"on_each_member's_sign": {"agree": 4, "disagree": 0}, "on_each_pair's_order": {"agree": 3, "disagree": 1, "too_close_to_tell": 2}}, "r²SCAN against r²SCAN+rVV10": {"on_each_member's_sign": {"agree": 4, "disagree": 0}, "on_each_pair's_order": {"agree": 5, "disagree": 0, "too_close_to_tell": 1}, "mean_difference": 0.168, "mean_absolute_difference_as_percent_of_the_mean_size": 16.1, "mean_absolute_difference_in_changes_between_members_as_percent_of_their_mean_size": 15.3}, "PBEsol against r²SCAN+rVV10": {"on_each_member's_sign": {"agree": 4, "disagree": 0}, "on_each_pair's_order": {"agree": 5, "disagree": 1}, "mean_difference": 0.131, "mean_absolute_difference_as_percent_of_the_mean_size": 12.6, "mean_absolute_difference_in_changes_between_members_as_percent_of_their_mean_size": 40.6}, "LDA against r²SCAN+rVV10": {"on_each_member's_sign": {"agree": 4, "disagree": 0}, "on_each_pair's_order": {"agree": 5, "disagree": 0, "too_close_to_tell": 1}, "mean_difference": -0.238, "mean_absolute_difference_as_percent_of_the_mean_size": 22.9, "mean_absolute_difference_in_changes_between_members_as_percent_of_their_mean_size": 42.0}, "one-shot HSE06 against r²SCAN+rVV10": {"on_each_member's_sign": {"agree": 4, "disagree": 0}, "on_each_pair's_order": {"agree": 3, "disagree": 0, "too_close_to_tell": 3}, "mean_difference": 0.304, "mean_absolute_difference_as_percent_of_the_mean_size": 29.3, "mean_absolute_difference_in_changes_between_members_as_percent_of_their_mean_size": 42.2}}}, {"quantity": "the mean surface stress, in N/m", "methods_and_checks": ["Single points, in VASP unless another code is named, on r²SCAN+rVV10 structures that the learned potential PET-MAD searched, at 0 K with static nuclei. One-shot HSE06 is HSE06's energy and levels on r²SCAN+rVV10's orbitals, without self-consistency. It hasn't been checked against measurements. A search with twice the effort, from another seed, found a lower form, by over 0.02 J/m², in 3 of 34 films with an ending or moved ions that keep their phase. The largest gain was 0.09 J/m², or 8% of their mean surface energy. The records give the forms so found, but a film with no such start may have missed as much."], "members": [{"member": "monoclinic (P2₁/c), (-111)", "r²SCAN+rVV10": 0.63}, {"member": "monoclinic (P2₁/c), (111)", "r²SCAN+rVV10": 1.38}, {"member": "polar orthorhombic (Pca2₁), (111)", "note": "Its faces have over 11 μC/cm² of uncancelled charge. The first empty level of the film lies so near the vacuum's that it may be a state of the vacuum."}, {"member": "tetragonal (P4₂/nmc), (101)", "r²SCAN+rVV10": -0.61}]}]}